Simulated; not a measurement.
{"formula": "ZrO2", "space_group": "P2_1/c", "property": "point defect", "of": {"defect": "F on O's site", "site": ["O", "4e", 0.4313, 0.1674, 0.6551]}, "method": {"name": "HSE06 supercell at one k-point, with the atoms relaxed from where r²SCAN left them after a search in PBEsol, and corrected for its size, with r²SCAN's changes of energy in a larger supercell of 144 atoms", "program": "VASP 6.6.1, with our DFT code for the band gap and the permittivities, and pydefect 0.10.1 for the correction", "known_error": "Twenty donors' levels were 0.13 eV from measured ones on average, but the eight deeper than 0.1 eV were 0.3 off and the worst 1.2; those tests had no larger supercell and no relaxation in the hybrid."}, "notes": ["Only the nearest neighbours are listed, so longer bonds may be left out. An element's sites are numbered in the order in which the structure lists them.", "The remaining notes are on the crystal's structure and ground state.", "The gap in r²SCAN is typically 20 to 30% too narrow, by our tests."], "caution": "Some of these results are doubtful; see the notes after them.", "structure": {"cell": {"a": 5.154, "b": 5.225, "c": 5.332, "beta": 99.41}, "sites": [["Zr", "4e", 0.2239, 0.0422, 0.2903], ["O", "4e", 0.0503, 0.7427, 0.5222], ["O", "4e", 0.4313, 0.1674, 0.6551]], "relaxed_in": "r²SCAN", "starting_structure": "a measured one from the Crystallography Open Database"}, "values": {"host_band_gap_eV": 5.26, "stable_charges": [1, 0], "further_charges_may_be_stable": true, "transition_levels": [{"charges": "+1/0", "above_valence_band_eV": null, "below_conduction_band_eV": null}]}, "ground_state": {"method": "r²SCAN", "program": "our DFT code", "energy_above_hull_meV_per_atom": 0, "magnetic_order": "none"}, "notes_on_the_results": {"notes": ["Charges from +1 to −1 were calculated, in a supercell of 72 atoms whose images lie 9.6 Å apart. There, at one mean-value k-point, away from Γ, VASP relaxed 23 defect structures with PBEsol, and then, with r²SCAN, the best at each charge that the defect held. A relaxation stops, often at its first step in the second functional, once it is predicted to gain under 4 meV more in the first or 8 meV in the second, and that gain is counted. One that runs out of steps may have up to 50 meV left. The size correction (after Kumagai and Oba) uses a static permittivity of 17 to 23 by axis. Each of two sites of O had its own search through the charges. The numbers here are for the site O2, on which the defect costs least in r²SCAN, to within 0.05 eV, at a charge of 0.", "VASP then relaxed the perfect cell and two of the defect's structures in HSE06, on the same lattice. The perfect cell's atoms moved by up to 0.01 Å, which gained 0.03 eV, and the defect's structures were given the same moves beforehand. The valence-band top is the perfect cell's highest level, moved by r²SCAN's step from its k-point to the true top. The gap of 5.26 eV is HSE06's by our DFT code on r²SCAN's structure, plus the 0.05 eV by which relaxing widened it at the cell's k-point.", "With r²SCAN, VASP also relaxed the states that are stable or nearly so in a larger supercell, of 144 atoms whose images lie 12.5 Å apart, and corrected them likewise. That changed their energies by +0.01 eV at +1 and 0.00 eV at 0. HSE06 wasn't run in that cell, and its energies at those charges are given the same changes.", "As the Fermi level rises through the gap, the defect's charge goes from +1 to 0. (+1/0) isn't settled: at a charge of 0, the study in r²SCAN, with self-interaction taken out, traps its electron, and the hybrid binds it less than that study does, and by under 0.6 eV if at all, starting from a structure from that study. It isn't known whether the defect can turn negative.", "Counting from the valence-band top, the study from r²SCAN's energies, in HSE06's gap of 5.21 eV on r²SCAN's structure, has (+1/0) at 4.80 eV. That study's energy at a charge of 0 isn't plain r²SCAN's, whose self-interaction tends to spread a carrier. The trapped electron's energy is taken from its orbital, as calculated in the same structure without that carrier.", "At a charge of +1, it has 3 Zr at 2.17 to 2.30 Å and 2 O at 2.49 to 2.55 Å, where O had 3 Zr at 2.06 to 2.15 Å and 2 O at 2.54 to 2.58 Å.", "The defect's own relaxation in HSE06 gained 0.00 eV at +1. With self-interaction taken out, the study in r²SCAN traps an electron 0.41 eV from the conduction-band bottom, at a charge of 0. Methods can differ by half an eV or more on such a carrier, even on one structure.", "The levels on the other site are only for information, and are from r²SCAN's energies in the first supercell, counted from HSE06's valence-band top. On O1 it costs 0.48 eV more in mid-gap, and has (+1/0) at 4.88 eV.", "These further numbers aren't settled. A state at a charge of 0 isn't counted, since a carrier is bound less than in r²SCAN with its self-interaction taken out. If it is counted, then by HSE06's own states, at +1 and 0, (+1/0) lies 0.14 eV below the conduction-band bottom.", "No starting structure put a second electron into the first one's distortion, so a state with two may lie lower than any here, which would deepen its level or add one.", "HSE06 often makes so wide a gap too narrow, by a few tenths of an eV or, in the widest, by over 2 eV, so levels may lie further from one edge or both than is given, and one just inside the true gap may be missed."]}, "run_times": {"this_property": ["Our DFT code, r²SCAN single point (12 atoms, 72 k-points): 8 s on 4 vCPUs (AMD EPYC).", "Our DFT code, HSE06 single point with band energies (12 atoms, 40 k-points, bands at 5 k-points): 29 s on 16 vCPUs (AMD EPYC).", "Our DFT code, r²SCAN single point with band energies (12 atoms, 126 k-points, bands at 4 k-points): 7 s on 4 vCPUs (AMD EPYC).", "Our DFT code, r²SCAN DFPT Γ-point phonons, permittivity and Born charges with their ground state (12 atoms, 72 k-points, further k-points of its own for the field's response): 28 s on 16 vCPUs (Intel Xeon).", "pydefect, finite-size charge corrections, 36 runs: 2 to 3 s each on 4 vCPUs, summing to 85 s.", "Its runs, timed or not, include those on the perfect crystal, and the semilocal search for the defect's structures."]}}